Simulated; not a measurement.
{"formula": "Ag3Cr(PO4)2", "space_group": "C2/m", "property": "electronic permittivity and Born charges", "method": {"name": "HSE06 perturbation theory, with the ions held, on the structure from r²SCAN+U (U = 1 eV on Cr), in its magnetic order and averaged over that order's domains", "program": "dft", "known_error": "In our tests of HSE06 on 15 magnetic insulators, beside four in which it gave no value or didn't finish, the electronic permittivity was typically 6% from the measured one, and no crystal's mean error was much over 10%, except in two compounds of Eu, whose values were 20 and 51% too high."}, "notes": ["The indices and the reflectance, at normal incidence, hold well below the gap and above the vibrations, and the polarisability is by Clausius and Mossotti's relation. A single permittivity is a mean over directions, and the single index and the reflectance follow from the mean electronic permittivity. The principal indices are listed lowest first, and the birefringence is their spread.", "Tensors have x along a and y in the plane of a and b, and a Born tensor is that of the atom at its site's listed position, with a row for each direction of the field. An element's sites are numbered in the structure's order.", "The remaining notes are on the crystal's structure and ground state.", "In our tests on oxides, the gap in r²SCAN with a U missed measured ones by 0.5 eV on average, and was about as often too wide as too narrow.", "r²SCAN+U can choose the wrong magnetic order, or give one to a crystal that really has none."], "caution": "Some of these results are doubtful; see the notes after them.", "values": {"electronic_permittivity": 3.71, "refractive_index": 1.93, "principal_refractive_indices": [1.901, 1.934, 1.942], "birefringence": 0.041, "reflectance_below_the_gap": 0.1, "electronic_polarisability_Å3_per_formula_unit": 18.8, "electronic_permittivity_tensor": [[3.76, 0, -0.05], [0, 3.74, 0], [-0.05, 0, 3.63]], "born_charges_e": [{"site": "Ag1", "mean": 1.29, "tensor": [[1.54, 0, 0.05], [0, 0.86, 0], [0.14, 0, 1.46]]}, {"site": "Ag2", "mean": 1.41, "tensor": [[1.4, 0, -0.35], [0, 1.36, 0], [-0.29, 0, 1.46]]}, {"site": "Cr", "mean": 3.68, "tensor": [[3.76, 0, 0.31], [0, 3.9, 0], [-0.17, 0, 3.37]]}, {"site": "P", "mean": 3.94, "tensor": [[4.03, 0, -0.18], [0, 4.06, 0], [0.24, 0, 3.72]]}, {"site": "O1", "mean": -1.91, "tensor": [[-2.71, 0, 0.94], [0, -1.1, 0], [0.84, 0, -1.91]]}, {"site": "O2", "mean": -1.88, "tensor": [[-1.74, 0, -0.4], [0, -1.44, 0], [-0.48, 0, -2.45]]}, {"site": "O3", "mean": -2.02, "tensor": [[-1.82, -0.66, -0.09], [-0.68, -2.64, -0.47], [-0.15, -0.51, -1.62]]}]}, "structure": {"cell": {"a": 8.503, "b": 5.314, "c": 7.382, "beta": 95.52}, "sites": [["Ag", "2a", 0, 0, 0], ["Ag", "4i", 0.3463, 0, 0.8354], ["Cr", "2c", 0, 0, 0.5], ["P", "4i", 0.3355, 0, 0.3034], ["O", "4i", 0.2239, 0, 0.4514], ["O", "4i", 0.2454, 0, 0.1117], ["O", "8j", 0.0549, 0.265, 0.6864]], "relaxed_in": "r²SCAN+U (U = 1 eV on Cr)", "starting_structure": "a guess, made by putting other elements into another crystal's structure, and relaxing or resizing it with learned potentials"}, "ground_state": {"method": "r²SCAN+U", "program": "dft", "energy_above_hull_meV_per_atom": 3, "magnetic_order": "antiferromagnetic"}, "notes_on_the_results": {"notes": ["The structure's stability wasn't tested in HSE06. In r²SCAN+U a vibration at Γ is imaginary, at 65i cm⁻¹."]}, "run_times": {"this_property": ["HSE06 single point (28 atoms, 12 k-points, spin-polarised): 2.8 min on 16 vCPUs (Intel Xeon).", "HSE06 DFPT permittivity and Born charges with their ground state (28 atoms, 12 k-points, further k-points of its own for the field's response, spin-polarised): 15 min on 32 vCPUs (Intel Xeon).", "Together these used 8.6 vCPU-hours."]}}